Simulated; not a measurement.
{"material": "amorphous Al₀.₆Ti₀.₄O₁.₇ on monolayer MoTe₂", "family": "amorphous insulators on monolayer channels", "design": {"channel": "MoTe2", "host": "Al", "guest": "Ti", "share": 0.4, "nitrogen": 0}, "what": "one periodic stack of amorphous Al₀.₆Ti₀.₄O₁.₇ and monolayer MoTe₂, with two interfaces", "formula": "Al34Mo12Ti23H8O101Te24", "method": "A stack is periodic, with one perfect trigonal prismatic sheet of 12 formula units between the two faces of a film of the insulator. The film was melted and quenched alone by the learned potential PET-MAD, with every mass set to 25 u, and four hydrogens on each face, which extra anions balance (two H₂O in an oxide). Restraints kept it within 21 Å, the anions apart, and each hydrogen on an anion near its face. That potential, with D3's dispersion, laid the sheet on the film and set the stack's height. Then r²SCAN+rVV10 relaxed its atoms for up to about eight steps at Γ, and r²SCAN at one other k-point lined up the sheet and the film's middle by the potentials at their atoms. The insulator's edges are medians over 6 cells of the glass alone, which PET-MAD quenched and r²SCAN relaxed. They are from PBE0 with 1/ε∞ of exact exchange, in one snapshot of PET-MAD's zero-point and 300 K vibrations. The sheet is cut from the 2H crystal, as r²SCAN+rVV10 relaxes that. Its edges are the free sheet's in HSE06, each moved as spin–orbit coupling moves r²SCAN's. The code is our DFT code, but for the crystal, the spin–orbit shifts and the glass's ε∞, which are VASP's.", "check_against_measurements": {"summary": "This method failed its check, against 20 barriers for holes by photoemission on MoS₂ and WS₂ of one or more layers. A change of insulator was 1.31 eV off (root mean square), where 0.5 was allowed and predicting no change gives 1.28. The values were 1.0 eV off, and the worst, one each of TiO₂ and ZnO, 2.5 eV. Three changes of channel on silica were 0.95 eV off, against 0.57. Six conduction edges by internal photoemission were from 0.4 eV too low to 1.4 eV too high. These figures are from before hydrogen was tethered to the anions in the melt. The channel's gap, which the barrier for electrons subtracts, is unchecked, as are the density, the permittivity and the bonds.", "properties": {}}, "caveats": ["The barriers rest on the dipoles of the film's faces, which the potential and the assumed amount of hydrogen set, and the standard errors leave that out. The potential feels no long-range field, and nothing keeps a film unpolarised. So a stack's barriers are for the film's middle, between faces whose own can differ by 2 eV. An insulator that is grown on a sheet may meet it quite differently, and its screening of the sheet's gap isn't included.", "A stack has a gap if r²SCAN gives it over 0.3 eV at its one k-point. The others are averaged in, and the mean is unsound if they are the majority.", "By our own rule, a cell is partly crystallised if its cations' strongest Bragg peak is over half a perfect crystal's. Glassy ones have 0.15 to 0.4 of it, and some lie between.", "The hybrid's gaps of these glasses can miss those of real films by about 2 eV either way. Silica's is 9.9 eV against a measured 8.9 (Afanas'ev and Stesmans, 2000).", "The quick quench leaves defects in some films, such as molecules of water, or silicon with under four anions."], "this_stack": {"electron_barrier_ev": 0.799, "hole_barrier_ev": 3.68, "r2scan_gap_at_one_k_point_ev": 0.997}, "mean_of_all_stacks": {"electron_barrier_ev": 0.632, "hole_barrier_ev": 3.848, "percent_with_a_gap": 100.0}, "partly_crystallised": false, "strongest_bragg_peak_of_the_cations": 0.163, "closest_pair_across_without_hydrogen": {"atoms": "Te–O", "angstrom": 3.06}, "hydrogens_on_no_anion": 0, "oxygens_with_two_or_more_hydrogens": 1, "quench_ps": 14.7, "structure_from_learned_potential": {"lattice_angstrom": [[12.271, 0.0, 0.0], [-6.135, 10.627, 0.0], [0.0, 0.0, 26.813]], "sites_fractional": [["Mo", 0.1434, 0.6585, 0.0738], ["Te", 0.8128, 0.3278, 0.0047], ["Te", 0.8127, 0.3271, 0.1389], ["Mo", 0.3133, 0.9959, 0.0742], ["Te", 0.9794, 0.6602, 0.0055], ["Te", 0.9772, 0.66, 0.1401], ["Mo", 0.1456, 0.1598, 0.0721], ["Te", 0.8125, 0.8264, 0.0045], ["Te", 0.8103, 0.8265, 0.1388], ["Mo", 0.3106, 0.4926, 0.0707], ["Te", 0.9796, 0.1602, 0.0047], ["Te", 0.9782, 0.1594, 0.1385], ["Mo", 0.4804, 0.8264, 0.0727], ["Te", 0.1444, 0.4947, 0.0048], ["Te", 0.1458, 0.4924, 0.1392], ["Mo", 0.4799, 0.3274, 0.0721], ["Te", 0.1465, 0.9926, 0.0059], ["Te", 0.1443, 0.9936, 0.1399], ["Mo", 0.645, 0.6602, 0.0714], ["Te", 0.3123, 0.3256, 0.0047], ["Te", 0.3124, 0.3277, 0.1384], ["Mo", 0.8121, 0.9931, 0.0712], ["Te", 0.4788, 0.6609, 0.0042], ["Te", 0.4762, 0.6554, 0.1375], ["Mo", 0.646, 0.1616, 0.0713], ["Te", 0.3101, 0.8268, 0.0095], ["Te", 0.3136, 0.8265, 0.1405], ["Mo", 0.8125, 0.4942, 0.0722], ["Te", 0.4777, 0.1593, 0.0053], ["Te", 0.4825, 0.163, 0.1399], ["Mo", 0.9782, 0.8265, 0.0726], ["Te", 0.6459, 0.4935, 0.0047], ["Te", 0.6459, 0.4949, 0.139], ["Mo", 0.9793, 0.3272, 0.0718], ["Te", 0.6446, 0.9926, 0.0044], ["Te", 0.6483, 0.9973, 0.1375], ["O", 0.3201, 0.8161, 0.358], ["Ti", 0.7596, 0.4305, 0.7722], ["O", 0.2266, 0.2274, 0.3616], ["Al", 0.2297, 0.593, 0.5014], ["Al", 0.6458, 0.8347, 0.5745], ["Al", 0.2131, 0.9374, 0.6319], ["O", 0.2348, 0.0882, 0.6431], ["Al", 0.4678, 0.8875, 0.748], ["O", 0.0305, 0.9519, 0.5385], ["Al", 0.9552, 0.4191, 0.5408], ["O", 0.529, 0.5848, 0.7168], ["Al", 0.1268, 0.6863, 0.5886], ["O", 0.0886, 0.1891, 0.7948], ["O", 0.6378, 0.5263, 0.6349], ["O", 0.5184, 0.8569, 0.5625], ["O", 0.3432, 0.9143, 0.7342], ["Ti", 0.2858, 0.1874, 0.6994], ["O", 0.7717, 0.8439, 0.5359], ["O", 0.6522, 0.6353, 0.4732], ["Ti", 0.1789, 0.5169, 0.3014], ["O", 0.0073, 0.1215, 0.6151], ["O", 0.2508, 0.0879, 0.7558], ["O", 0.3763, 0.4962, 0.4104], ["O", 0.167, 0.6348, 0.8422], ["O", 0.2305, 0.7119, 0.5396], ["O", 0.9041, 0.0025, 0.7241], ["O", 0.1536, 0.353, 0.6134], ["Al", 0.9089, 0.9409, 0.4984], ["O", 0.8577, 0.7296, 0.3745], ["Ti", 0.6956, 0.1344, 0.8017], ["O", 0.0968, 0.8131, 0.5934], ["O", 0.9286, 0.2698, 0.557], ["O", 0.9786, 0.5481, 0.5801], ["Ti", 0.199, 0.3624, 0.7573], ["O", 0.6888, 0.2769, 0.8014], ["O", 0.593, 0.4381, 0.8032], ["O", 0.7122, 0.4615, 0.4334], ["O", 0.4975, 0.7169, 0.3298], ["Ti", 0.7455, 0.7416, 0.419], ["O", 0.1297, 0.8432, 0.4642], ["O", 0.7201, 0.197, 0.2932], ["Ti", 0.2268, 0.0855, 0.3861], ["Al", 0.6971, 0.6621, 0.538], ["Ti", 0.4494, 0.3097, 0.5559], ["O", 0.09, 0.4552, 0.5076], ["O", 0.9021, 0.8263, 0.4556], ["Al", 0.4101, 0.6132, 0.6931], ["O", 0.9032, 0.5288, 0.8067], ["O", 0.1465, 0.8516, 0.6887], ["O", 0.5297, 0.9203, 0.2895], ["O", 0.2836, 0.6634, 0.2735], ["O", 0.1691, 0.3355, 0.4464], ["Ti", 0.6452, 0.8137, 0.2854], ["Al", 0.7898, 0.0334, 0.4328], ["Al", 0.1847, 0.4892, 0.6485], ["O", 0.0103, 0.4048, 0.6513], ["Al", 0.6025, 0.4725, 0.4705], ["O", 0.3246, 0.8884, 0.6291], ["O", 0.1244, 0.234, 0.5293], ["Al", 0.9247, 0.081, 0.7858], ["O", 0.7659, 0.4153, 0.6213], ["Al", 0.9697, 0.7842, 0.6924], ["O", 0.5745, 0.0262, 0.6351], ["Al", 0.9215, 0.2831, 0.3854], ["Al", 0.2873, 0.7883, 0.8392], ["O", 0.15, 0.6664, 0.7417], ["O", 0.3596, 0.584, 0.6293], ["O", 0.616, 0.6006, 0.3685], ["Ti", 0.0631, 0.5462, 0.7927], ["O", 0.2527, 0.4972, 0.7093], ["Al", 0.3287, 0.4257, 0.4691], ["Al", 0.1939, 0.6895, 0.3907], ["O", 0.2954, 0.9505, 0.5353], ["O", 0.0156, 0.8544, 0.7554], ["O", 0.3972, 0.9406, 0.4516], ["Al", 0.676, 0.6068, 0.69], ["O", 0.8093, 0.5446, 0.3091], ["O", 0.0555, 0.3197, 0.3498], ["Ti", 0.934, 0.5365, 0.3379], ["O", 0.6755, 0.0125, 0.4762], ["O", 0.8271, 0.4253, 0.5134], ["O", 0.3558, 0.0683, 0.3668], ["O", 0.4358, 0.8255, 0.8086], ["O", 0.18, 0.6384, 0.6416], ["O", 0.7556, 0.9667, 0.3057], ["O", 0.5721, 0.6647, 0.5702], ["O", 0.8505, 0.1669, 0.7927], ["Ti", 0.5655, 0.0614, 0.4731], ["O", 0.3406, 0.5416, 0.5149], ["O", 0.7322, 0.8752, 0.4129], ["O", 0.8027, 0.7399, 0.7171], ["Al", 0.4125, 0.548, 0.5754], ["O", 0.3509, 0.4022, 0.7784], ["O", 0.8675, 0.3953, 0.3795], ["O", 0.2348, 0.0999, 0.4545], ["Ti", 0.2511, 0.7634, 0.6925], ["O", 0.5389, 0.0875, 0.5373], ["O", 0.1289, 0.3552, 0.2531], ["O", 0.8399, 0.6734, 0.5612], ["O", 0.3684, 0.3863, 0.5827], ["Al", 0.5359, 0.8804, 0.8635], ["Al", 0.4013, 0.7817, 0.3109], ["O", 0.3137, 0.4667, 0.3204], ["O", 0.7168, 0.7178, 0.2811], ["O", 0.6246, 0.0412, 0.8552], ["Ti", 0.6696, 0.0502, 0.3266], ["O", 0.6352, 0.2422, 0.6852], ["Ti", 0.1988, 0.0117, 0.5101], ["O", 0.8394, 0.1496, 0.6591], ["Ti", 0.1807, 0.2273, 0.5859], ["Al", 0.0114, 0.8054, 0.4121], ["O", 0.8577, 0.9316, 0.8134], ["O", 0.7279, 0.8953, 0.6309], ["Ti", 0.4662, 0.9609, 0.5833], ["O", 0.0895, 0.9412, 0.3755], ["Al", 0.0218, 0.2671, 0.4908], ["Ti", 0.9093, 0.4818, 0.6609], ["O", 0.0214, 0.5087, 0.2913], ["O", 0.3871, 0.8353, 0.894], ["O", 0.9257, 0.0805, 0.472], ["O", 0.5136, 0.2753, 0.6059], ["Al", 0.9737, 0.2568, 0.6189], ["Al", 0.2583, 0.8282, 0.4876], ["O", 0.044, 0.6789, 0.382], ["O", 0.2439, 0.6926, 0.4512], ["O", 0.8105, 0.1238, 0.3788], ["O", 0.2287, 0.8858, 0.8216], ["O", 0.1873, 0.5569, 0.3661], ["O", 0.6144, 0.0286, 0.7428], ["O", 0.5996, 0.8131, 0.2198], ["O", 0.5676, 0.0275, 0.3809], ["O", 0.6396, 0.4725, 0.536], ["Al", 0.458, 0.5695, 0.3561], ["Ti", 0.8799, 0.0013, 0.6551], ["O", 0.9375, 0.6375, 0.671], ["O", 0.289, 0.1634, 0.5506], ["O", 0.6136, 0.8071, 0.8847], ["O", 0.4488, 0.3171, 0.7012], ["O", 0.4401, 0.3773, 0.4826], ["O", 0.0931, 0.4175, 0.785], ["Ti", 0.2101, 0.3587, 0.376], ["O", 0.1861, 0.2527, 0.7042], ["Al", 0.9605, 0.8226, 0.5825], ["Al", 0.6101, 0.3703, 0.6578], ["O", 0.9137, 0.2915, 0.4514], ["Ti", 0.782, 0.366, 0.4464], ["O", 0.671, 0.4746, 0.7217], ["Al", 0.7476, 0.639, 0.3276], ["Al", 0.4071, 0.968, 0.3856], ["O", 0.8566, 0.4159, 0.7224], ["Al", 0.8759, 0.8628, 0.7609], ["O", 0.9476, 0.8763, 0.6425], ["Al", 0.7909, 0.5049, 0.565], ["O", 0.6413, 0.2234, 0.4497], ["Ti", 0.1968, 0.9228, 0.7613], ["Ti", 0.6786, 0.1288, 0.6801], ["Al", 0.5, 0.436, 0.7505], ["O", 0.4141, 0.7586, 0.7062], ["H", 0.7595, 0.2208, 0.2615], ["H", 0.5574, 0.8619, 0.2206], ["H", 0.0645, 0.2897, 0.274], ["H", 0.2026, 0.3468, 0.2586], ["H", 0.6967, 0.838, 0.8708], ["H", 0.3637, 0.8346, 0.9285], ["H", 0.1386, 0.1481, 0.7937], ["H", 0.5555, 0.405, 0.8351]]}, "structure_after_r2scan": {"lattice_angstrom": [[12.271, 0.0, 0.0], [-6.135, 10.627, 0.0], [0.0, 0.0, 26.813]], "sites_fractional": [["Mo", 0.0869, 0.659, 0.0691], ["Te", 0.758, 0.3301, 0.0023], ["Te", 0.758, 0.33, 0.1352], ["Mo", 0.2592, 0.0012, 0.0694], ["Te", 0.9244, 0.662, 0.0008], ["Te", 0.9243, 0.6628, 0.1368], ["Mo", 0.0887, 0.1608, 0.0688], ["Te", 0.7597, 0.8293, 0.0021], ["Te", 0.7612, 0.8294, 0.1344], ["Mo", 0.2567, 0.4979, 0.0684], ["Te", 0.9249, 0.1629, 0.001], ["Te", 0.9241, 0.1624, 0.1364], ["Mo", 0.4265, 0.828, 0.0693], ["Te", 0.0902, 0.4958, 0.001], ["Te", 0.0905, 0.4958, 0.1363], ["Mo", 0.4273, 0.3298, 0.069], ["Te", 0.0926, 0.9974, 0.0012], ["Te", 0.0913, 0.9966, 0.1365], ["Mo", 0.5896, 0.6616, 0.0687], ["Te", 0.258, 0.3293, 0.0025], ["Te", 0.2579, 0.3299, 0.1348], ["Mo", 0.7597, 0.9978, 0.0685], ["Te", 0.4245, 0.6623, 0.0012], ["Te", 0.4226, 0.6601, 0.1361], ["Mo", 0.589, 0.1622, 0.0686], ["Te", 0.2563, 0.8299, 0.005], ["Te", 0.2575, 0.8294, 0.1354], ["Mo", 0.7584, 0.499, 0.0689], ["Te", 0.4249, 0.1639, 0.0011], ["Te", 0.4259, 0.1644, 0.1368], ["Mo", 0.9289, 0.8292, 0.0684], ["Te", 0.5915, 0.4967, 0.0014], ["Te", 0.5919, 0.4975, 0.1364], ["Mo", 0.9262, 0.3289, 0.0687], ["Te", 0.5917, 0.9959, 0.0019], ["Te", 0.5923, 0.9977, 0.1351], ["O", 0.3335, 0.8141, 0.36], ["Ti", 0.77, 0.4311, 0.7739], ["O", 0.2462, 0.2275, 0.3631], ["Al", 0.2456, 0.5919, 0.5029], ["Al", 0.659, 0.8358, 0.5737], ["Al", 0.228, 0.9396, 0.6327], ["O", 0.248, 0.0896, 0.6451], ["Al", 0.4755, 0.8851, 0.7494], ["O", 0.0452, 0.9525, 0.5387], ["Al", 0.9694, 0.4165, 0.5414], ["O", 0.5387, 0.5825, 0.7185], ["Al", 0.139, 0.686, 0.5889], ["O", 0.0963, 0.1881, 0.7965], ["O", 0.6446, 0.5245, 0.6361], ["O", 0.5311, 0.8586, 0.5625], ["O", 0.3522, 0.9128, 0.7348], ["Ti", 0.2965, 0.1877, 0.7017], ["O", 0.7865, 0.8435, 0.5363], ["O", 0.6676, 0.6338, 0.4741], ["Ti", 0.1934, 0.5171, 0.3023], ["O", 0.0204, 0.1199, 0.6155], ["O", 0.2606, 0.0866, 0.7571], ["O", 0.3935, 0.4968, 0.411], ["O", 0.1661, 0.626, 0.8385], ["O", 0.245, 0.7109, 0.541], ["O", 0.9142, 0.0011, 0.7247], ["O", 0.1673, 0.3512, 0.6141], ["Al", 0.9229, 0.939, 0.4984], ["O", 0.8728, 0.7272, 0.3745], ["Ti", 0.7013, 0.1307, 0.8015], ["O", 0.1117, 0.8148, 0.5937], ["O", 0.9416, 0.2675, 0.5579], ["O", 0.9915, 0.548, 0.5795], ["Ti", 0.2058, 0.3597, 0.7577], ["O", 0.6957, 0.2744, 0.8001], ["O", 0.6071, 0.4463, 0.8034], ["O", 0.7297, 0.4635, 0.434], ["O", 0.5113, 0.7194, 0.3294], ["Ti", 0.7595, 0.739, 0.4191], ["O", 0.1459, 0.845, 0.467], ["O", 0.748, 0.1955, 0.2954], ["Ti", 0.2461, 0.0856, 0.3872], ["Al", 0.7117, 0.6615, 0.539], ["Ti", 0.4635, 0.3062, 0.5572], ["O", 0.106, 0.4538, 0.5092], ["O", 0.9172, 0.8234, 0.4561], ["Al", 0.4206, 0.6122, 0.6941], ["O", 0.9057, 0.5268, 0.8112], ["O", 0.1578, 0.8519, 0.6887], ["O", 0.5356, 0.9343, 0.295], ["O", 0.2962, 0.6641, 0.2753], ["O", 0.1865, 0.3363, 0.4469], ["Ti", 0.6571, 0.8061, 0.2845], ["Al", 0.8052, 0.0329, 0.434], ["Al", 0.1972, 0.4881, 0.6486], ["O", 0.0226, 0.4036, 0.6515], ["Al", 0.6192, 0.471, 0.472], ["O", 0.3391, 0.8902, 0.6305], ["O", 0.1392, 0.233, 0.5297], ["Al", 0.9332, 0.0786, 0.7867], ["O", 0.7811, 0.419, 0.6225], ["Al", 0.9804, 0.7841, 0.6921], ["O", 0.5879, 0.0347, 0.6338], ["Al", 0.9369, 0.2818, 0.3857], ["Al", 0.2876, 0.7793, 0.8395], ["O", 0.1553, 0.664, 0.7401], ["O", 0.373, 0.5823, 0.6301], ["O", 0.6315, 0.6051, 0.368], ["Ti", 0.061, 0.5386, 0.7893], ["O", 0.2636, 0.4958, 0.7097], ["Al", 0.3456, 0.4255, 0.4696], ["Al", 0.2083, 0.6862, 0.3922], ["O", 0.3122, 0.9501, 0.5369], ["O", 0.0248, 0.8516, 0.7551], ["O", 0.411, 0.9384, 0.4531], ["Al", 0.6854, 0.6049, 0.6911], ["O", 0.8168, 0.5363, 0.3107], ["O", 0.071, 0.3175, 0.3506], ["Ti", 0.9458, 0.5379, 0.3407], ["O", 0.6947, 0.014, 0.4793], ["O", 0.842, 0.4236, 0.5139], ["O", 0.3766, 0.0696, 0.3685], ["O", 0.4371, 0.8204, 0.8093], ["O", 0.1929, 0.6376, 0.6415], ["O", 0.7604, 0.9575, 0.3081], ["O", 0.5862, 0.6657, 0.5701], ["O", 0.8562, 0.1624, 0.7919], ["Ti", 0.583, 0.0605, 0.4717], ["O", 0.356, 0.5396, 0.5161], ["O", 0.7465, 0.8733, 0.4155], ["O", 0.8128, 0.7396, 0.7167], ["Al", 0.428, 0.5463, 0.5766], ["O", 0.3572, 0.398, 0.7796], ["O", 0.8819, 0.393, 0.3805], ["O", 0.2544, 0.1016, 0.4558], ["Ti", 0.2615, 0.763, 0.6925], ["O", 0.5521, 0.0883, 0.5358], ["O", 0.1226, 0.3606, 0.2518], ["O", 0.8555, 0.6744, 0.5617], ["O", 0.3829, 0.3841, 0.5837], ["Al", 0.5346, 0.8754, 0.8651], ["Al", 0.4144, 0.7848, 0.3111], ["O", 0.3286, 0.4682, 0.3213], ["O", 0.732, 0.7142, 0.2795], ["O", 0.6257, 0.0358, 0.8538], ["Ti", 0.6815, 0.0472, 0.3291], ["O", 0.6622, 0.2501, 0.6874], ["Ti", 0.2131, 0.008, 0.5102], ["O", 0.8536, 0.1487, 0.6599], ["Ti", 0.1952, 0.2255, 0.5864], ["Al", 0.0266, 0.8036, 0.4134], ["O", 0.8683, 0.9295, 0.814], ["O", 0.7397, 0.8972, 0.6305], ["Ti", 0.4774, 0.9628, 0.5819], ["O", 0.1084, 0.9405, 0.3775], ["Al", 0.0401, 0.269, 0.4907], ["Ti", 0.9232, 0.4828, 0.6628], ["O", 0.037, 0.5149, 0.2958], ["O", 0.3844, 0.8271, 0.8948], ["O", 0.9425, 0.0791, 0.472], ["O", 0.5277, 0.2736, 0.6081], ["Al", 0.9876, 0.2553, 0.6195], ["Al", 0.2745, 0.8268, 0.4892], ["O", 0.0587, 0.6776, 0.3858], ["O", 0.2586, 0.6909, 0.4528], ["O", 0.8267, 0.1222, 0.3801], ["O", 0.2318, 0.8797, 0.8218], ["O", 0.2038, 0.5545, 0.368], ["O", 0.6219, 0.0255, 0.7426], ["O", 0.5926, 0.809, 0.2233], ["O", 0.5857, 0.0254, 0.3877], ["O", 0.6572, 0.4728, 0.5373], ["Al", 0.4721, 0.572, 0.3564], ["Ti", 0.8923, 0.0008, 0.6553], ["O", 0.9501, 0.6395, 0.6689], ["O", 0.3032, 0.1611, 0.5524], ["O", 0.6119, 0.7994, 0.8831], ["O", 0.4608, 0.3158, 0.704], ["O", 0.4564, 0.3764, 0.4842], ["O", 0.095, 0.4119, 0.7822], ["Ti", 0.2264, 0.3582, 0.3759], ["O", 0.1931, 0.25, 0.7051], ["Al", 0.9751, 0.8241, 0.5829], ["Al", 0.626, 0.3723, 0.6588], ["O", 0.9312, 0.2918, 0.4518], ["Ti", 0.7979, 0.3662, 0.4468], ["O", 0.6873, 0.4745, 0.7212], ["Al", 0.7618, 0.6371, 0.3272], ["Al", 0.4242, 0.9657, 0.387], ["O", 0.889, 0.4331, 0.7275], ["Al", 0.8855, 0.8606, 0.7615], ["O", 0.9607, 0.8776, 0.6426], ["Al", 0.811, 0.5071, 0.5653], ["O", 0.6559, 0.2246, 0.45], ["Ti", 0.2057, 0.9205, 0.7617], ["Ti", 0.6925, 0.1272, 0.6803], ["Al", 0.5066, 0.4349, 0.7523], ["O", 0.4233, 0.7571, 0.707], ["H", 0.7052, 0.2287, 0.2758], ["H", 0.574, 0.8772, 0.2218], ["H", 0.064, 0.288, 0.2716], ["H", 0.1806, 0.3403, 0.2353], ["H", 0.6974, 0.8317, 0.8719], ["H", 0.3605, 0.8351, 0.9285], ["H", 0.1478, 0.1487, 0.7971], ["H", 0.5762, 0.4268, 0.8371]]}, "definitions": "The barrier for holes is the channel's valence edge less the insulator's, and that for electrons is the insulator's conduction edge less the channel's. By our own rule, the glass's valence edge passes over one filled level for every 20 anions, which in oxides usually puts it 0.2 to 0.7 eV under the highest, and with nitrogen can put it further. Its conduction edge passes over up to as many empty levels that are spread over fewer than ten atoms.", "run_times": ["r²SCAN and HSE06 on the channel in our DFT code, 2 runs (3 to 12 atoms): 17 to 235 s each on 16 vCPUs (AMD EPYC, Intel Xeon).", "melt, quench and vibrations of the glass with PET-MAD, 6 runs (116 atoms): 2,642 to 3,675 s each on 4 vCPUs (AMD EPYC).", "r²SCAN relaxation of the glass in our DFT code, 6 runs (116 atoms): 158 to 396 s each on 16 vCPUs (AMD EPYC, Intel Xeon).", "levels of the glass in our DFT code, once with HSE06 and twice with dielectric-dependent PBE0, 6 runs (116 atoms): 231 to 496 s each on 16 vCPUs (AMD EPYC, Intel Xeon).", "melt and quench of the film with PET-MAD, 16 runs (166 atoms): 1,756 to 3,753 s each on 4 vCPUs (AMD EPYC, Intel Xeon).", "relaxation of the sheet on the film with PET-MAD and D3, 16 runs (202 atoms): 472 to 1,254 s each on 4 vCPUs (AMD EPYC).", "r²SCAN+rVV10 relaxation of the stack in our DFT code, 16 runs (202 atoms): 132 to 558 s each on 16 vCPUs (AMD EPYC, Intel Xeon)."]}